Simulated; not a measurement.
{"formula": "RbPbCuS2", "space_group": "P2/c", "property": "refractive index and optical absorption", "method": {"name": "r²SCAN+rVV10 by independent particles, moved to HSE06's gap, without excitons, local fields, phonons or spin–orbit coupling", "program": "dft", "known_error": "In our tests on 54 crystals with direct gaps over 1.2 eV, it missed the refractive index measured below the gap by 3% on average, while Abbe numbers were about a quarter too high, and absorption near the edge was often only half the measured."}, "notes": ["If p, d or f levels of Pb form a band edge, spin–orbit coupling mixes them, which can brighten a weak or forbidden transition, though not one that parity forbids, and can shrink the spread between polarisations.", "The onsets share the error of HSE06's gap. In our tests on 56 compounds of Tl, Pb or Bi, HSE06 without spin–orbit coupling missed the measured gap by 0.5 eV on average, and was usually too wide.", "Coordinates of k are in the reciprocal axes of the conventional cell.", "The remaining notes are on the crystal's structure and ground state.", "r²SCAN+rVV10 puts Cu's and Ag's filled d levels too high, so such a compound's gap is typically 0.6 to 1.1 eV too narrow, and can close.", "With spin–orbit coupling a gap in r²SCAN+rVV10 is usually too narrow, so it needn't be nearer the real one than the gap without."], "caution": "Some of these results are doubtful; see the notes after them.", "values": {"refractive_index_at_long_wavelengths": 2.49, "electronic_permittivity": 6.2, "refractive_index_at_589_nm": 2.81, "refractive_index_at_589_nm_by_polarisation": {"perpendicular to the bc plane": 2.45, "along b": 2.94, "along c": 3.01}, "birefringence_at_long_wavelengths": 0.33, "birefringence_at_589_nm": 0.563, "abbe_number": null, "onset_of_direct_absorption_at_1_per_μm_eV": 2.39, "onset_above_band_gap_eV": 0.7, "onset_of_direct_absorption_at_10_per_μm_eV": 2.75, "direct_absorption_at_589_nm_per_μm": 0.4, "efficiency_of_an_ideal_solar_cell_0.5_μm_thick_by_direct_absorption_percent": 13.7}, "structure": {"cell": {"a": 7.705, "b": 4.918, "c": 8.028, "beta": 110.28}, "sites": [["Rb", "2e", 0, 0.2588, 0.25], ["Pb", "2f", 0.5, 0.9102, 0.25], ["Cu", "2b", 0.5, 0.5, 0], ["S", "4g", 0.2713, 0.2507, 0.9975]], "relaxed_in": "r²SCAN+rVV10", "starting_structure": "a calculated one from the Alexandria database"}, "ground_state": {"method": "r²SCAN+rVV10", "program": "dft", "energy_above_hull_meV_per_atom": 54, "magnetic_order": "none"}, "notes_on_the_results": {"notes": ["Every transition is moved up by 0.55 eV, which makes the least direct gap 1.70 eV, as in HSE06. That is also its band gap, to within 0.02 eV.", "The transition across r²SCAN+rVV10's least direct gap, at the zone-boundary point k = (0.5, 0, 0), is weak: its Kane energy 2|p|²/m is 0.06 eV, as a mean over polarisations. The first transition at that point whose mean Kane energy is 1 eV or more lies 0.76 eV higher.", "Direct absorption that is under 1 per μm, but can still matter in a thick piece, begins at the least direct gap of 1.70 eV.", "Some polarisation reaches 1 per μm at 2.28 eV, and at 2.55 eV all of them do, a spread of 0.27 eV. The first polarisation lies at 21° from c and the last nearly perpendicular to the bc plane, 75° apart.", "Up to 9 eV, the mean ε₂, smoothed by 0.1 eV, has peaks of 8.8 at 3.8 eV and 6.7 at 5.4 eV.", "Light of 589 nm lies above the direct gap, so the index there is the real part of a complex one, which we haven't tested and which can change fast with the wavelength. The mean index rises by 0.4293 from 656 to 486 nm, for an Abbe number of 4.2, which doesn't count, since the crystal absorbs at or near those wavelengths.", "Sunlight (AM1.5G) offers 22.9 mA/cm² above the band gap of 1.68 eV, of which a film 500 nm thick on a mirror, with no reflection at its front, absorbs 10.9. With only the radiative loss of a perfect absorber with that gap, a film's efficiency would be 13.7%.", "Spin–orbit coupling, which is left out, narrows the least direct gap by 0.28 eV, and may move the onsets by as much. The absorption at 589 nm could then be much stronger."]}, "run_times": {"this_property": ["HSE06 single point with band energies (10 atoms, 54 k-points, bands at 4 k-points): 11 s on 16 vCPUs (AMD EPYC).", "r²SCAN+rVV10 single point with independent-particle optics (10 atoms, 60 k-points, 30-point k-mesh for the optics, 105 bands, k·p interpolation between the k-points): 74 s on 4 vCPUs (Intel Xeon).", "r²SCAN+rVV10 single point with independent-particle optics (10 atoms, 60 k-points, 1 k-point for the optics, 17 empty bands): 38 s on 4 vCPUs (Intel Xeon).", "Together these used 10 vCPU-minutes."]}}